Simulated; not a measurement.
{"formula": "Zr3SiO8", "space_group": "I-42m", "property": "point defect", "of": {"defect": "O vacancy", "site": ["O", "8i", 0.201, 0.201, 0.4161]}, "method": {"name": "r²SCAN supercell at one k-point, searched from several starting structures in PBEsol, corrected for its size, and set against HSE06's band edges", "program": "VASP 6.6.1, with our DFT code for the band edges and the permittivity, and pydefect 0.10.1 for the correction", "known_error": "Seven anion vacancies' levels were 0.6 eV from measured ones on average; formation energies were 0.5 eV off for Schottky and Frenkel pairs, nearly all in halides, and a like calculation of neutral oxygen vacancies was 0.8 eV off."}, "notes": ["The remaining notes are on the crystal's structure and ground state.", "The gap in r²SCAN is typically 20 to 30% too narrow, by our tests."], "caution": "Some of these results are doubtful; see the notes after them.", "values": {"host_band_gap_eV": 5.66, "stable_charges": [2, 0, -1, -2], "transition_levels": [{"charges": "+2/0", "above_valence_band_eV": 3.98, "below_conduction_band_eV": 1.68}, {"charges": "0/-1", "above_valence_band_eV": 5.07, "below_conduction_band_eV": 0.59}, {"charges": "-1/-2", "above_valence_band_eV": 5.46, "below_conduction_band_eV": 0.19}], "formation_energy_with_fermi_level_at_valence_band_top_eV": {"+2": -6.36, "+1": -1.98, "0": 1.59, "-1": 6.66, "-2": 12.12}, "formation_energy_with_fermi_level_in_mid_gap_eV": -0.71, "growth_for_these_energies": {"favours_the_defect": "most", "chemical_potentials_from_elements_at_0_K_eV": {"O": -4.64}, "in_equilibrium_with": ["the phases into which the crystal would decompose, in its place", "solid ZrO₂ from the Materials Project", "solid ZrSi from the Materials Project"]}, "opposite_growth": {"chemical_potentials_from_elements_at_0_K_eV": {"O": -1.1}, "in_equilibrium_with": ["the phases into which the crystal would decompose, in its place", "O₂ gas at 1000 K and 1 bar"], "adds_to_formation_energy_eV": 3.54}, "unpaired_electrons": {"+2": 0, "0": 0, "-1": 1, "-2": 0}, "capture_of_a_carrier": {"charge_before": 0, "captures": "hole", "zero_phonon_line_eV": 3.57, "relaxation_energy_eV": 1.54, "mean_phonon_energy_meV": 57, "huang_rhys_factor": 27.0, "classical_barrier_to_nonradiative_capture_eV": 0.67, "emission_peak_if_radiative_eV": 2.03, "emission_width_at_300_K_eV": 0.78}}, "structure": {"cell": {"a": 4.966, "c": 10.455}, "sites": [["Zr", "2a", 0, 0, 0], ["Zr", "4d", 0, 0.5, 0.25], ["Si", "2b", 0, 0, 0.5], ["O", "8i", 0.1893, 0.1893, 0.1613], ["O", "8i", 0.201, 0.201, 0.4161]], "relaxed_in": "r²SCAN", "starting_structure": "a calculated one from the Open Quantum Materials Database"}, "ground_state": {"method": "r²SCAN", "program": "our DFT code", "energy_above_hull_meV_per_atom": 47, "magnetic_order": "none"}, "notes_on_the_results": {"notes": ["Charges from +2 to −2 were calculated, in a supercell of 96 atoms whose images lie 9.9 Å apart. There, at one mean-value k-point, away from Γ, VASP relaxed ten defect structures with PBEsol, and then, with r²SCAN, the best at each charge that the defect held. A relaxation stops, often at its first step in the second functional, once it is predicted to gain under 4 meV more in the first or 8 meV in the second, and that gain is counted. One that runs out of steps may have up to 50 meV left. The size correction (after Kumagai and Oba) uses a static permittivity of 16 to 24 by axis. Of two sites it is on the one that is lowest at a charge of +2, by 0.73 eV in PBEsol. Its other charges were started only there, and on another site its levels may differ.", "Aligned by the mean electrostatic potential, HSE06's valence-band top lies 0.76 eV below r²SCAN's, and its conduction-band bottom 0.37 eV above r²SCAN's, whose gap is 4.53 eV with the supercell's settings. Unless it is said below, a deep level stays put while those edges move, so its depth changes by that edge's shift.", "The level (+2/0) takes more than one electron at once (negative U), and there the charge +1 lies 0.40 eV higher.", "At a charge of +2, its nearest Si (at first 1.66 Å away) moves about 0.85 Å outwards. At a charge of 0, its nearest Si (at first 1.66 Å away) moves about 0.2 Å inwards. At a charge of −1, with one unpaired electron and 57% of the atoms' spin on one Zr, its nearest Si (at first 1.66 Å away) moves about 0.15 Å inwards. At a charge of −2, its nearest Si (at first 1.66 Å away) moves about 0.15 Å inwards.", "These energies put the crystal 47 meV per atom above its competing phases of other formulas, so it is taken as level with them, which narrows the chemical potentials' range or fixes them.", "At a charge of 0 the defect can capture a hole from the valence-band top, which frees 3.57 eV. The atoms then move, by 5.9 amu^½ Å in mass-weighted distance, and give 1.54 eV to phonons, so the emission peaks at 2.03 eV. Of that relaxation, 0.35 eV is the correction for the cell's size, mostly for the ions' polarisation beyond it. The motion and its forces are only those within the cell. By the forces that set off that motion, the phonons' mean energy is 57 meV, and so the Huang–Rhys factor is 27. That makes the band 0.70 eV wide at half its height in the cold, and 0.78 eV at 300 K. The two states' parabolas cross 0.67 eV up, which is the classical barrier to capture without light. Any error in HSE06's gap passes into these energies. This capture is at the level (+1/0), 3.57 eV above the valence-band top and 2.08 eV below the conduction-band bottom. That isn't among the levels above, since the state at a charge of +1 misses being stable by 0.40 eV where it comes nearest. In that state, with one unpaired electron and 43% of the atoms' spin on one Zr, its nearest Si (at first 1.66 Å away) moves about 0.75 Å outwards. Stiff modes rule the phonons' mean energy, so the Huang–Rhys factor is a lower bound. The hole is taken from its band's edge, though by this method it first traps itself in this crystal, by 0.48 eV, which would lower the zero-phonon line by as much. In our tests in GaN, this method's emission peaks were 0.15 to 0.9 eV too low.", "That near the conduction-band bottom, and at so high a charge, (−1/−2) may not lie in the gap at all, given the error of the correction for the cell's size.", "O₂ is taken as no richer than at 1000 K and 1 bar, and all else is at 0 K. With the Fermi level less than 3.18 eV above the valence-band top its energy is below zero, so it would form until it had pushed the Fermi level back.", "The level (−1/−2) lies inside r²SCAN's own conduction band, and would leave the gap if it moved with that edge to HSE06's. By this method, the last electron at a charge of −1 and −2 is bound hardly more deeply, if at all, than one that traps itself in the perfect crystal, which gains 0.57 eV with its self-interaction avoided. So it may belong or pass to the host, and those charges may not be stable. HSE06 often makes so wide a gap too narrow, by a few tenths of an eV or, in the widest, by over 2 eV, so levels may lie further from one edge or both than is given, and one just inside the true gap may be missed. The edges' error also passes into the formation energies of charged states, and of those with a shallow or localised carrier."]}, "run_times": {"this_property": ["Our DFT code, r²SCAN single point (12 atoms, 75 k-points): 5 s on 4 vCPUs (Intel Xeon 6975P-C).", "Our DFT code, HSE06 single point with band energies (12 atoms, 75 k-points, bands at 4 k-points): 84 s on 16 vCPUs (AMD EPYC).", "Our DFT code, r²SCAN single point with band energies (12 atoms, 147 k-points, bands at 4 k-points): 6 s on 4 vCPUs (Intel Xeon 6975P-C).", "Our DFT code, r²SCAN DFPT Γ-point phonons, permittivity and Born charges with their ground state (12 atoms, 75 k-points, further k-points of its own for the field's response): 13 s on 16 vCPUs (AMD EPYC).", "pydefect, finite-size charge corrections, 15 runs: 2 to 3 s each on 4 vCPUs (AMD EPYC), summing to 39 s.", "Its runs, timed or not, include those on the perfect crystal, and any on an element, but not those behind its hull of competing phases."]}}